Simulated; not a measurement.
{"formula": "LaY(PO4)2", "space_group": "P-3m1", "property": "effective masses", "method": {"name": "r²SCAN without spin–orbit coupling or phonons, as the bare bands' conductivity masses, averaged over each edge's carriers at 300 K", "program": "The DFT code and BoltzTraP2 26.3.1"}, "notes": ["A carrier's mass is the harmonic mean over directions.", "The distance to the next band is the least at one k-point, among the states within 0.1 eV of the edge.", "A density-of-states mass gives the effective density of states at 300 K, and can lie under the conductivity mass where a band isn't parabolic.", "The remaining notes are on the crystal's structure and ground state.", "The gap in r²SCAN is typically 20 to 30% too narrow, by our tests."], "caution": "Some of these results are doubtful; see the notes after them.", "values": {"electron_mass_mₑ": 5.9, "electron_masses_by_direction_mₑ": {"in the ab plane": 7.3, "along c": 4.2}, "electron_density_of_states_mass_mₑ": 4.8, "effective_density_of_conduction_states_at_300_K_per_cm3": 2.6e+20, "conduction_bottom_at": "A", "distance_to_the_next_conduction_band_eV": 0.06, "hole_mass_mₑ": 2.7, "hole_masses_by_direction_mₑ": {"in the ab plane": 1.9, "along c": 22}, "hole_density_of_states_mass_mₑ": 3.9, "effective_density_of_valence_states_at_300_K_per_cm3": 1.9e+20, "valence_top_at": "Γ", "distance_to_the_next_valence_band_eV": 0.04}, "structure": {"cell": {"a": 5.247, "c": 7.218}, "sites": [["La", "1a", 0, 0, 0], ["Y", "1b", 0, 0, 0.5], ["P", "2d", "1/3", "2/3", 0.2096], ["O", "2d", "1/3", "2/3", 0.9989], ["O", "6i", 0.1741, 0.8259, 0.2825]], "relaxed_in": "r²SCAN", "starting_structure": "a calculated one from the Alexandria database"}, "ground_state": {"method": "r²SCAN", "program": "dft", "energy_above_hull_meV_per_atom": 111, "magnetic_order": "none"}, "notes_on_the_results": {"notes": ["HSE06 puts the conduction bottom at Γ, so the electrons' masses may differ from these."], "on_the_method": {"known_error": "We have no test on bands as narrow as its electrons', whose masses depend strongly on the functional, and whose real carriers often hop as small polarons, while in our tests the holes' masses of nine semiconductors were 13% off HSE06's."}}, "run_times": {"this_property": ["r²SCAN single point with band energies (12 atoms, 72 k-points, bands at 50 k-points): 9 s on 4 vCPUs (AMD EPYC).", "r²SCAN single point with band energies, 3 runs (12 atoms, 72 k-points): from 7 s (bands at 109 k-points) to 12 s (bands at 320 k-points) on 16 vCPUs (AMD EPYC), summing to 30 s.", "BoltzTraP2, band interpolation and Boltzmann transport (12 atoms, 12 bands, 127 irreducible k-points): 8 s on 4 vCPUs (AMD EPYC).", "Together these used 9.1 vCPU-minutes."]}}